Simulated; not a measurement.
{"formula": "ThZn2", "space_group": "P6/mmm", "property": "relaxed structure and formation energy", "method": {"name": "r²SCAN", "program": "our DFT code", "known_error": "On alloys and other crystals with few anions or none in our tests, it missed measured formation enthalpies by 0.05 eV per atom and volumes by 1.5% on average. Its competing phases and elements may have used one too. Put on one zero, their energies agreed within 0.13 meV per atom in nine of ten, but about one magnetic run in fifty ended in another state."}, "notes": ["A learned potential took the relaxation's first steps, and DFT finished it. No distortion of lower symmetry was looked for, except any that an order of spins or orbitals brings, so the crystal may be unstable against one.", "The values with spin–orbit coupling rest on a further run, with no atom moved. All the others leave it out. In our tests on ThN and ThTe, the coupling raised the formation energy by 0.01 eV per atom in our DFT code, but by 0.06 and 0.03 in VASP.", "The hull is built from a list of measured and predicted phases of these elements, in the same method. Most of those were relaxed by a learned potential and then loosely by DFT, which in a few left the potential's cell as it was.", "In our tests the cohesive energies of Th to Cm missed by up to 1 eV per atom.", "The states at the Fermi level are averaged over about 0.1 eV.", "The formation energy is relative to fcc Th and hcp Zn.", "A real form can lie above another if it is made at high pressure or temperature. DFT can also misrank two forms, as r²SCAN puts rutile above anatase, and hcp Co above bcc.", "Thorium has no stable isotope, so this crystal is radioactive."], "caution": "Some of these results are doubtful; see the notes after them.", "values": {"formation_energy_eV_per_atom": -0.299, "energy_above_hull_meV_per_atom": 22, "cohesive_energy_eV_per_atom": 3.26, "band_gap_eV": 0.0, "states_at_fermi_level_per_eV_per_atom": 1.08, "unenhanced_sommerfeld_coefficient_mJ_per_K2_per_mol_of_atoms": 2.54, "density_g_per_cm3": 9.37, "volume_Å3_per_atom": 21.43, "magnetic_order": "none", "formation_energy_with_spin_orbit_eV_per_atom": -0.312, "band_gap_with_spin_orbit_eV": 0.0, "states_at_fermi_level_with_spin_orbit_per_eV_per_atom": 0.93, "dimensions_of_bonding": 3, "is_polar": false, "nearest_neighbours_Å": {"Zn–Zn": 2.61, "Th–Zn": 3.18}, "neighbours": {"Th": "12 Zn at 3.18 Å and 2 Th at 3.63 Å", "Zn": "3 Zn at 2.61 Å and 6 Th at 3.18 Å"}, "lowest_mixture_of_other_formulas": [{"formula": "ThZn4", "space_group": "I4/mmm", "share_of_atoms": 0.714, "formation_energy_eV_per_atom": -0.335, "structure_is_from": "the Materials Project"}, {"formula": "Th2Zn", "space_group": "I4/mcm", "share_of_atoms": 0.286, "formation_energy_eV_per_atom": -0.167, "structure_is_from": "the Materials Project"}], "energy_above_that_mixture_meV_per_atom": -12}, "measured": ["Measured at an unlisted temperature: a = 4.497 Å and c = 3.718 Å (Brown, Acta Crystallographica 14, 860, 1961; COD 2310352). The relaxed volume is 1.3% smaller.", "The measured melting point is 1378 K, under confined vapour, by thermal analysis (Chiotti and Gill, “Phase Diagram and Thermodynamic Properties of the Thorium-Zinc System”).", "Measured: volume 21.23 Å³/atom (diffraction)."], "structure": {"cell": {"a": 4.52, "c": 3.633}, "sites": [["Th", "1a", 0, 0, 0], ["Zn", "2d", "1/3", "2/3", 0.5]], "relaxed_in": "r²SCAN", "before_relaxation": {"source": "a measured one from the Crystallography Open Database", "space_group": "P6/mmm", "cell": {"a": 4.497, "c": 3.718}, "sites": [["Th", "1a", 0, 0, 0], ["Zn", "2d", "1/3", "2/3", 0.5]]}}, "notes_on_the_results": {"notes": ["The crystal lies 22 meV per atom above another structure of this formula, one built by analogy with a form of ThHg₂, in space group P6_3/mmc. That structure has a formation energy of −0.320 eV per atom and 21.6 Å³ per atom, and is listed with 6 atoms in its primitive cell. On its own mesh of k-points, that structure's gap is zero in r²SCAN.", "The relaxed crystal is itself among the listed phases, one from the Materials Project, and the Materials Project or the COD lists a sample in its space group.", "No lower state came from starting with parallel or opposed spins."]}, "run_times": {"relaxation_and_ground_state": ["Our DFT code, r²SCAN single point, 9 runs: from 4 s (3 atoms, 640 k-points, light settings) to 14 s (6 atoms, 320 k-points, spin-polarised, light settings) on 4 vCPUs (AMD EPYC), summing to 85 s.", "Our DFT code, r²SCAN relaxation (3 atoms, 704 k-points, 5 steps): 11 s on 4 vCPUs (AMD EPYC).", "Our DFT code, r²SCAN relaxation (3 atoms, 4,050 k-points, 5 steps): 6 s on 16 vCPUs (AMD EPYC).", "Our DFT code, r²SCAN single point with band energies (3 atoms, 891 k-points, bands at 282 k-points): 10 s on 4 vCPUs (AMD EPYC).", "Our DFT code, r²SCAN single point with density of states (3 atoms, 2,704 k-points): 8 s on 4 vCPUs (AMD EPYC).", "Our DFT code, r²SCAN+SOC single point with density of states (3 atoms, 2,704 k-points): 11 s on 16 vCPUs (AMD EPYC).", "Together these used 12 vCPU-minutes."]}}